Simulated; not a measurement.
{"formula": "YAg2Sn", "space_group": "Pmmn", "property": "orbital make-up of the electronic states", "method": {"name": "r²SCAN, with Löwdin's projections of the states", "program": "our DFT code", "known_error": "In our tests on 61 crystals, our DFT code and VASP agreed within 0.05 eV on a centre and 1 point on a share nine times in ten, but another choice of orbitals often changes a share by 10 to 60% of itself, and typically moves a centre by 0.1 eV, or by 0.3 for an early metal's d and 0.7 for a metal's p."}, "notes": ["Our DFT code projects the states on free atoms' orbitals, made orthogonal by Löwdin's method, and our own script averages over energy, so counts and shares are approximate.", "A shell's centre is the mean energy of the middle 80% of its filled states, over all its element's atoms, and its marks are the means around their 10% and 90% points. Its count includes its share of the bonds, so a formally empty shell has one too.", "Energies are from the Fermi level, and states are counted down to −12 eV, or −17 for Y 4d, Sn 5s and Sn 5p. A shell may have gaps between its marks, so its centre is a mean and needn't be a level. Weight in a distant band can pull a mark far out, and the centre too.", "Densities of states are of both spins, and are converged to about 5%, except beside narrow peaks and in dips. Those at the Fermi level are averaged over about 0.1 eV, so beside a steep edge they take in its tail.", "The rest of the states lies in shells that aren't named, such as most elements' outer s, or in no orbital, as between the atoms. Most metals' empty p shells aren't projected on, so their neighbours' counts and shares take in part of that weight.", "The d shell of Y is wide enough to take in part of the neighbours' states, so its weight in the filled states and at the Fermi level can be too high.", "These states are calculated without spin–orbit coupling, which would split Sn 5p."], "values": {"filled_shells": {"Y 4d": {"electrons_per_atom": 2.1, "centre_eV": -2.16, "lower_mark_eV": -6.3, "upper_mark_eV": -0.3}, "Ag 4d": {"electrons_per_atom": 9.8, "centre_eV": -5.11, "lower_mark_eV": -5.9, "upper_mark_eV": -4.1}, "Sn 5s": {"electrons_per_atom": 1.4, "centre_eV": -7.85, "lower_mark_eV": -9.0, "upper_mark_eV": -3.3}, "Sn 5p": {"electrons_per_atom": 3.3, "centre_eV": -2.7, "lower_mark_eV": -5.8, "upper_mark_eV": -0.7}}, "states_at_the_fermi_level_per_eV_per_atom": 0.39, "mean_states_per_eV_per_atom_in_ranges_from_the_fermi_level": {"−1.5 to 0 eV": 0.45, "−0.3 to 0 eV": 0.4, "0 to 0.3 eV": 0.38, "0 to 1.5 eV": 0.42}, "shares_at_the_fermi_level_percent": {"Y 4d": 54, "Sn 5p": 19, "Ag 4d": 6, "Sn 5s": 1, "the rest": 20}, "states_at_the_fermi_level_per_eV_per_atom_of_its_element": {"Y 4d": 0.83, "Ag 4d": 0.045, "Sn 5s": 0.018, "Sn 5p": 0.3}}, "structure": {"origin_choice": 2, "cell": {"a": 4.689, "b": 6.152, "c": 6.136}, "sites": [["Y", "2a", 0.25, 0.25, 0.108], ["Ag", "4e", 0.25, 0.5094, 0.6442], ["Sn", "2b", 0.25, 0.75, 0.2422]], "relaxed_in": "r²SCAN", "starting_structure": "a calculated one from the Alexandria database"}, "ground_state": {"method": "r²SCAN", "program": "our DFT code", "energy_above_hull_meV_per_atom": 104, "magnetic_order": "none"}, "notes_on_the_results": {"notes": ["Within 1.5 eV of the Fermi level the density of states, per eV and atom and averaged over about 0.1 eV, is highest (0.60) at −1.45 eV. Within 1.5 eV of the Fermi level it is lowest (0.37) at +0.05 eV."]}, "run_times": {"this_property": ["Our DFT code, r²SCAN single point with density of states (8 atoms, 288 k-points, 1,694-point k-mesh for the density of states): 25 s on 16 vCPUs (AMD EPYC)."]}}